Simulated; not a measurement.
{"formula": "MoSb2O6", "space_group": "P-1", "property": "surface energy and band edges", "of": {"face": "(1 -1 0)", "termination": "O, with MoSb2 at 1.09 Å, O at 1.45 Å and 2 O at 1.74 Å beneath it as cut"}, "method": {"name": "r²SCAN on a slab, with HSE06 for the band edges that are marked so", "program": "dft", "known_error": "In our tests on ten faces, ionisation energies were on average 0.4 eV off in HSE06 and 0.8 in r²SCAN, and up to 1.1 and 1.7 too low (MgO), and seven faces' affinities 0.3 and 0.4 eV off on average, and up to 0.9 and 1.2; the surface energy is untested."}, "notes": ["The cut isn't flat, but goes round some atoms.", "The slab is bare and stoichiometric. A learned potential (PET-OMat) chose its cut and starting positions, from which r²SCAN relaxed it, with its middle held. A reconstruction may have been missed.", "The values leave out spin–orbit coupling.", "The remaining notes are on the crystal's structure and ground state.", "The gap in r²SCAN is typically 20 to 30% too narrow, by our tests."], "caution": "Some of these results are doubtful; see the notes after them.", "values": {"surface_energy_J_per_m2": 0.26, "ionisation_energy_eV": 6.53, "electron_affinity_eV": 4.78, "ionisation_energy_hse06_eV": 6.94, "electron_affinity_hse06_eV": 4.54, "gap_at_face_eV": 1.75, "tensile_surface_stress_averaged_over_directions_N_per_m": -0.4, "outer_atoms_move_out_from_slab_middle_A": {"O": 0.3}}, "structure": {"cell": {"a": 7.534, "b": 7.561, "c": 10.18, "alpha": 70.37, "beta": 70.96, "gamma": 83.29}, "sites": [["Mo", "2i", 0.2229, 0.2765, 0.0152], ["Mo", "2i", 0.2725, 0.7799, -0.001], ["Sb", "2i", 0.0614, 0.1256, 0.6752], ["Sb", "2i", 0.1314, 0.5622, 0.6706], ["Sb", "2i", 0.3806, 0.9202, 0.3349], ["Sb", "2i", 0.4228, 0.3717, 0.3332], ["O", "2i", 0.0219, 0.7345, 0.9405], ["O", "2i", 0.0841, 0.728, 0.1856], ["O", "2i", 0.1278, 0.798, 0.4325], ["O", "2i", 0.1953, 0.3739, 0.5638], ["O", "2i", 0.2363, 0.0232, 0.9413], ["O", "2i", 0.2437, 0.0831, 0.183], ["O", "2i", 0.2568, 0.4689, 0.0643], ["O", "2i", 0.2724, 0.4, 0.8133], ["O", "2i", 0.3088, 0.1146, 0.4353], ["O", "2i", 0.3859, 0.6879, 0.5611], ["O", "2i", 0.3983, 0.7556, 0.8162], ["O", "2i", 0.469, 0.7628, 0.0596]], "relaxed_in": "r²SCAN", "starting_structure": "a measured one from the Crystallography Open Database", "slab": {"atoms": 144, "thickness_A": 20.1, "surface_cell": {"a": 10.18, "b": 11.36, "gamma": 62.9}}}, "ground_state": {"method": "r²SCAN", "program": "dft", "energy_above_hull_meV_per_atom": 0, "magnetic_order": "none"}, "notes_on_the_results": {"notes": ["Relaxing moves O atoms by up to 1.4 Å, so the values are of a face that has rearranged, and may no longer end as it was cut.", "The cut breaks 5.8 Sb–O (2.11 to 2.56 Å) and 3.9 Mo–O (2.21 to 2.26 Å) bonds per nm², besides 1.9 Sb–O (2.65 Å) contacts, for the two new faces together."]}, "run_times": {"this_property": ["The learned potential PET-OMat, first guess at the structure, which DFT may not use (36 atoms): 12 s on 4 vCPUs (Intel Xeon).", "The learned potential PET-OMat, screening and relaxations of candidate slabs, 4 runs: from 2.8 min (at most 128 atoms, 1 face) to 16 min (at most 128 atoms, 12 faces) on 16 vCPUs (AMD EPYC), summing to 29 min.", "r²SCAN relaxation in a fixed cell, 8 runs (cell with vacuum): from 46 s (72 atoms, 9 k-points, 6 steps) to 86 s (108 atoms, 6 k-points, 10 steps) on 16 vCPUs, summing to 9.1 min.", "r²SCAN single point (108 atoms, 4 k-points, cell with vacuum): 4 s on one H100 GPU.", "r²SCAN single point (36 atoms, 20 k-points): 49 s on 4 vCPUs (Intel Xeon Platinum 8488C).", "r²SCAN single point, 13 runs: from 11 s (36 atoms, 3×3×3 k-mesh) to 63 s (144 atoms, 4 k-points, cell with vacuum) on 16 vCPUs, summing to 6.5 min.", "r²SCAN single point with band energies, 5 runs: from 6 s (36 atoms, 18 k-points, bands at 1 k-point) to 2.6 min (144 atoms, 4 k-points, bands at 14 k-points, cell with vacuum) on 16 vCPUs, summing to 7.5 min.", "r²SCAN single point with band energies (36 atoms, 12 k-points, bands at 1 k-point): 18 s on 4 vCPUs (AMD EPYC).", "HSE06 single point with band energies (36 atoms, 18 k-points, bands at 1 k-point): 26 s on 32 vCPUs (AMD EPYC).", "HSE06 single point, 4 runs (4 k-points, cell with vacuum): from 89 s (72 atoms) to 3.6 min (108 atoms) on 16 vCPUs (AMD EPYC), summing to 8.9 min.", "Together these used 17 vCPU-hours and 4 s of an H100.", "These runs were for 4 cuts of its faces together."]}}